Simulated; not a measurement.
{"formula": "In2Ga7", "space_group": "P-31m", "property": "Bader charges", "method": {"name": "r²SCAN, with Bader's analysis of the density", "program": "our DFT code", "known_error": "In our tests on over 100 crystals, our DFT code's and VASP's mean charges of an element differed by 0.01 e in the median, and by about 0.3 e at most, in perchlorates, where our DFT code's match a calculation with all the electrons."}, "notes": ["A Bader charge is not an oxidation state: in a salt it's usually smaller, and in an alloy it also counts how the atoms share the space.", "Our own script averages the atoms' charges, and gives any maximum of the density on a bond between two like atoms of a non-metal or metalloid to those atoms.", "Electrons between the atoms, as in an electride, count as an atom's unless the density has a maximum there."], "caution": "The crystal's structure or ground state is in some doubt; see the notes after the results.", "structure": {"cell": {"a": 6.071, "c": 5.782}, "sites": [["In", "2c", "1/3", "2/3", 0], ["Ga", "1a", 0, 0, 0], ["Ga", "6k", 0.3184, 0, 0.3457]], "relaxed_in": "r²SCAN", "starting_structure": "a calculated one from the Alexandria database"}, "values": {"mean_charges_e": {"In": 0.19, "Ga": -0.06}, "mean_basin_volumes_Å3": {"In": 22.9, "Ga": 19.8}}, "ground_state": {"method": "r²SCAN", "program": "our DFT code", "energy_above_hull_meV_per_atom": 96, "magnetic_order": "none"}, "notes_on_the_results": {"notes": ["The remaining notes are on the crystal's structure and ground state.", "The crystal's relaxation moved far from the starting structure."]}, "run_times": {"this_property": ["Our DFT code, r²SCAN single point with Bader charges (9 atoms, 576 k-points): 21 s on 4 vCPUs (AMD EPYC)."]}}